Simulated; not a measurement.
{"formula": "LuRuB4", "space_group": "Pbam", "property": "optical response and colour of a metal", "method": {"name": "r²SCAN", "program": "dft", "known_error": "In our tests on 21 metals, its reflectance near 633 nm missed the measured one by 4 percentage points in the median, but by 19 to 28 in copper, TiN and AuAl₂, and in an earlier test by 38 in VN."}, "notes": ["The spectrum is that of independent particles, without local fields or spin–orbit coupling. The free electrons' damping isn't calculated, but taken as 0.1 eV. The transitions between bands are smeared by 0.1 eV, and their lifetimes, which would smooth peaks and dips, are left out.", "A reflectance is a flat surface's at normal incidence, and the colour is that of its mirror reflection in daylight. They and ε are means over polarisations. The film is free-standing and has that mean ε, and the sunlight is AM1.5G. The sphere is far smaller than the wavelength, and a value for a range is a mean over photon energy.", "The lowest plasmon is taken as the first energy at which ε₁ rises through zero with an ε₂ under 2, or under 5 if that zero is sharp. The strongest peak of energy loss can lie far higher. Over 8 eV ε₁ often grazes zero, so the plasmon can be many eV wide, and another zero could have counted. Its energy hasn't been tested against measurement."], "values": {"unscreened_plasma_energy_of_free_electrons_eV": 2.89, "least_unscreened_plasma_energy_over_polarisations_eV": 2.69, "polarisation_of_plasmon_and_onset": "along b", "lowest_plasmon_eV": 22.19, "interband_onset_eV": null, "reflectance_percent": {"450 nm": 45, "550 nm": 42, "633 nm": 43, "650 nm": 44}, "permittivity_at_633_nm": {"ε1": 9.5, "ε2": 15}, "interband_ε2": {"0.5 eV": 35, "0.75 eV": 25, "1 eV": 20, "1.25 eV": 18, "1.5 eV": 14, "2 eV": 14, "3 eV": 13, "5 eV": 11}, "colour_CIELAB": {"L*": 71, "a*": 0, "b*": -2, "C*": 2}, "sunlight_absorbed_by_an_opaque_piece_percent": 54, "daylight_through_a_10_nm_film_percent": 29, "width_of_hyperbolic_range_eV": 0.0, "absorption_of_a_small_sphere_in_water_um2_per_um3": {"400 to 700 nm": 11, "700 to 1350 nm": 5.8}, "mean_interband_ε2_from_800_to_2500_nm": 21}, "structure": {"cell": {"a": 5.894, "b": 11.392, "c": 3.5}, "sites": [["Lu", "4g", 0.1292, 0.1499, 0], ["Ru", "4g", 0.1412, 0.4069, 0], ["B", "4h", 0.0234, 0.6928, 0.5], ["B", "4h", 0.1131, 0.5475, 0.5], ["B", "4h", 0.1349, 0.9703, 0.5], ["B", "4h", 0.2085, 0.814, 0.5]], "relaxed_in": "r²SCAN", "starting_structure": "a calculated one from the Materials Project"}, "ground_state": {"method": "r²SCAN", "program": "dft", "energy_above_hull_meV_per_atom": 0, "magnetic_order": "none"}, "notes_on_the_results": {"notes": ["The free electrons' plasma energy is 2.89 eV (3.0 along a, 3.0 along b and 2.7 along c). The plasmon is given for light polarised along b, where the crystal conducts best. That polarisation's ε₁ first rises through zero at 0.41 eV, but with an ε₂ of 48 that is too damped to count as a plasmon. The lowest zero that is sharp, or has little loss, is the plasmon at 22.19 eV.", "Up to 8 eV, the mean ε₂ of the transitions between bands has a local peak of 18 at 2.6 eV. For light polarised along b, the ε₂ of the transitions between bands is already over 1 at 0.3 eV, the lowest energy that is looked at, so no onset is given. A clear window, in which it stays under 1 just above the plasmon, is looked for only where the plasmon lies under 5 eV.", "At 633 nm, depending on the polarisation, it reflects 39% along a, 45% along b and 47% along c, a contrast of 8 points.", "The absorption of a small sphere of it in water has no strong, clear peak between 0.5 and 5 eV, but rises to 41 μm² per μm³ by 5 eV. The sphere's plasmon needs ε₁ near −3.5 and a small ε₂.", "From 5.04 eV to 8 eV, the highest that is looked at, ε₁ is negative for one polarisation and positive for another, and that is the widest of several such stretches. But to count as hyperbolic it has to be larger in size than ε₂ in both, and no such range is 0.05 eV wide. Within that stretch it comes nearest at 6.24 eV, where ε is 1.8 + 6.9i along a, 2.5 + 6.9i along b and −2.1 + 8.5i along c."]}, "run_times": {"this_property": ["r²SCAN single point with independent-particle optics (24 atoms, 252 k-points, 120 empty bands): 31 min on 16 vCPUs (AMD EPYC)."]}}